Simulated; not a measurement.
{"formula": "Ba3SrMo2O9", "space_group": "P-3m1", "property": "refractive index and optical absorption", "method": {"name": "r²SCAN+U by independent particles, moved to HSE06's gap, without excitons, local fields, phonons or spin–orbit coupling", "program": "dft", "known_error": "We have no test on magnets, and in our tests on 54 other crystals with direct gaps over 1.2 eV, it missed the refractive index measured below the gap by 3% on average."}, "notes": ["Those differ slightly, which adds to the error of any difference between the runs, and can by itself fail a check.", "In a magnet one shift for all transitions is crude, and those within an ion's own shell, which colour many such crystals, are missing.", "The onsets share the error of HSE06's gap. In our one test on a magnet of a 4d or 5d metal HSE06's gap was about 2 eV wider than the measured one, and in 44 magnetic insulators of 3d metals it missed by 0.7 eV on average.", "The remaining notes are on the crystal's structure and ground state.", "The gap in r²SCAN+U may be too narrow, but a U on Mo or W can also open a gap in a crystal that is really a metal.", "r²SCAN+U can choose the wrong magnetic order, or give one to a crystal that really has none.", "A U can give moments to a compound with one d electron that really has none, as it does the metal SrVO₃, and VO₂, whose ions really pair."], "caution": "Some of these results are doubtful; see the notes after them.", "structure": {"cell": {"a": 5.96, "c": 7.452}, "sites": [["Ba", "1a", 0, 0, 0], ["Ba", "2d", "1/3", "2/3", 0.3006], ["Sr", "1b", 0, 0, 0.5], ["Mo", "2d", "1/3", "2/3", 0.8373], ["O", "3e", 0.5, 0, 0], ["O", "6i", 0.1787, 0.8213, 0.7034]], "relaxed_in": "r²SCAN+U (U = 2.7 eV on Mo)", "starting_structure": "a calculated one from the Alexandria database"}, "values": {"refractive_index_at_long_wavelengths": 2.33, "electronic_permittivity": 5.44, "refractive_index_at_589_nm": 2.19, "refractive_index_at_589_nm_by_polarisation": {"across c": 2.14, "along c": 2.3}, "birefringence_at_long_wavelengths": 0.04, "birefringence_at_589_nm": 0.165, "abbe_number": null, "onset_of_direct_absorption_at_1_per_μm_eV": 1.42, "onset_above_band_gap_eV": 0.39, "onset_of_direct_absorption_at_10_per_μm_eV": 1.49, "direct_absorption_at_589_nm_per_μm": 2.1, "efficiency_of_an_ideal_solar_cell_0.5_μm_thick_by_direct_absorption_percent": 18.6}, "ground_state": {"method": "r²SCAN+U", "program": "dft", "energy_above_hull_meV_per_atom": 35, "magnetic_order": "antiferromagnetic"}, "notes_on_the_results": {"notes": ["Every transition is moved up by 0.24 eV, which makes the least direct gap 1.31 eV, as in HSE06. The band gap in HSE06 is 1.03 eV, and without phonons nothing is absorbed between the two.", "The transition across r²SCAN+U's least direct gap is weak: its Kane energy 2|p|²/m is 0.01 eV, as a mean over polarisations (0.02 across c and 0.00 along c). That is summed over the 2 transitions within about 0.03 eV of the lowest. The first transition at that point whose mean Kane energy is 1 eV or more lies 1.98 eV higher.", "Up to 8 eV, the mean ε₂, smoothed, has 6 peaks, of which the lowest in energy and the most prominent are 4.4 at 1.6 eV, 4.2 at 4.4 eV, 4.7 at 5.0 eV and 7.0 at 7.3 eV.", "Light of 589 nm lies above the direct gap, so the index there is the real part of a complex one, which we haven't tested and which can change fast with the wavelength. The mean index rises by 0.2579 from 656 to 486 nm, for an Abbe number of 4.6, which doesn't count, since the crystal absorbs at or near those wavelengths.", "Sunlight (AM1.5G) offers 46.6 mA/cm² above the band gap of 1.03 eV, of which a film 500 nm thick on a mirror, with no reflection at its front, absorbs 27.9 by direct transitions. With only the radiative loss of a perfect absorber with that gap, a film's efficiency would be 18.6%.", "HSE06 can hold up moments and open a false gap in a compound of a 4d or 5d metal that is really a metal, as many ruthenates and molybdates are.", "The remaining notes are on the crystal's structure and ground state.", "Started from a learned potential's guess instead, DFT relaxes the crystal into another form, with space group C2 and 15.29 Å³ per atom, which is 13 meV per atom lower, and which the energy above the hull doesn't count."]}, "run_times": {"this_property": ["HSE06 single point with band energies (30 atoms, 36 k-points, bands at 4 k-points, spin-polarised): 99 s on 32 vCPUs (AMD EPYC).", "PBEsol+U single point, 2 runs (30 atoms, 9 k-points, spin-polarised): 12 to 14 s each on 4 vCPUs (AMD EPYC).", "PBEsol+U search for the lowest filling of the orbitals (30 atoms, 9 k-points, spin-polarised, light settings): 99 s on 4 vCPUs (AMD EPYC).", "HSE06 single point with band energies (30 atoms, 36 k-points, bands at 4 k-points, spin-polarised): 5.3 min on 32 vCPUs (AMD EPYC).", "r²SCAN+U single point with independent-particle optics, 2 runs (30 atoms, 144 k-points, spin-polarised): 37 s (1 k-point for the optics, 100 empty bands) and 21 min (156 empty bands) on 16 vCPUs (AMD EPYC).", "Together these used 9.6 vCPU-hours."]}}